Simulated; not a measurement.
{"formula": "Hf2N2Te", "space_group": "Immm", "property": "band gap under pressure", "method": {"name": "r²SCAN, from cells of slightly less and more volume with the shape and atoms relaxed, at 0 K", "program": "dft", "known_error": "In our tests of r²SCAN on nine mostly stiff crystals without moments, the gap's dE/d ln V was on average 1.0 eV from the measured one and its dE/dP 7 meV per GPa, though a soft crystal's error per GPa can be many times that."}, "notes": ["The slopes leave out spin–orbit coupling, which can change them."], "caution": "The crystal's structure or ground state is in some doubt; see the notes after the results.", "values": {"gap_slope_with_pressure_meV_per_GPa": 29.4, "gap_slope_with_log_volume_eV": -3.59, "least_direct_gap_slope_with_log_volume_eV": -2.64, "hydrostatic_bulk_modulus_GPa": 122}, "structure": {"cell": {"a": 3.692, "b": 4.112, "c": 12.599}, "sites": [["Hf", "4i", 0, 0, 0.1839], ["N", "4j", 0.5, 0, 0.27], ["Te", "2b", 0, 0.5, 0.5]], "relaxed_in": "r²SCAN", "starting_structure": "a calculated one from the Alexandria database"}, "ground_state": {"method": "r²SCAN", "program": "dft", "energy_above_hull_meV_per_atom": 0, "band_gap_eV": 1.11, "band_gap_with_spin_orbit_eV": 1.12, "magnetic_order": "none"}, "notes_on_the_results": {"notes": ["With 2% less and more volume (steps of 0.02 in ln V), and the shape and atoms relaxed, the pressure changes by +2.55 and −2.34 GPa, which is a bulk modulus of 122 GPa. Each 1% of volume changes a by 0.28%, b by 0.27% and c by 0.46%.", "The r²SCAN gap changes by +70 meV when squeezed and by −74 meV when stretched, so dE/d ln V is −3.59 eV and dE/dP is 29.4 meV per GPa.", "The least direct gap changes by +50 meV when squeezed and by −56 meV when stretched, so its dE/d ln V is −2.64 eV and its dE/dP is 21.6 meV per GPa.", "The remaining notes are on the crystal's structure and ground state.", "Without spin–orbit coupling, a narrow gap in r²SCAN of a compound of Sb, Te, Hg or Tl can be too wide as well as too narrow."]}, "run_times": {"this_property": ["r²SCAN relaxation in a fixed cell, 6 runs (5 atoms, 392 k-points): from 11 s (1 step) to 22 s (4 steps) on 4 vCPUs (AMD EPYC), summing to 1.7 min.", "r²SCAN single point with band energies, 3 runs (5 atoms, 120 k-points, bands at 64 k-points): 8 to 9 s each on 4 vCPUs (AMD EPYC), summing to 26 s.", "Together these used 8.7 vCPU-minutes."]}}